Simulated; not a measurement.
{"formula": "FeTe2O5Br", "space_group": "P2_1/c", "property": "relaxed structure and ground state", "method": {"name": "r²SCAN0", "program": "dft", "in_general": "The crystal is relaxed with density functional theory in a plane-wave PAW code, using r²SCAN0, a hybrid of r²SCAN with a quarter of exact exchange, with spin. DFT starts from a learned potential's guess (PET-MAD or PET-OMat) where that lies near the starting structure, and from the starting structure too where the guess goes far. A few collinear magnetic orders are tried wherever a moment survives, and the relaxation keeps the starting symmetry unless such an order lowers it. All this is at 0 K, for perfectly ordered crystals, without zero-point energy, spin–orbit coupling, a Hubbard U or long-range dispersion forces. Here r²SCAN relaxes each crystal first and searches its magnetic orders. r²SCAN0 then relaxes it again on a coarser k-mesh, and its energy is corrected to the usual mesh by the change that r²SCAN shows between the two. In HSE06, where we tested it, that leaves an error of about 2 meV per atom in an insulator, and up to 20 in a metal. Where both functionals give a crystal no moments and a gap of over 0.15 eV, and r²SCAN shows that the coarser mesh displaces its structure, that is corrected in the same way."}, "values": {"volume_Å3_per_atom": 16.86, "density_g_per_cm3": 5.16, "formation_energy_eV_per_atom": -1.231, "band_gap_eV": 4.05, "least_direct_gap_eV": 4.06, "magnetic_order": "ferrimagnetic", "net_spin_moment_μB_per_formula_unit": 0.0, "largest_atomic_spin_moment_μB": 4.05}, "structure": {"cell": {"a": 13.508, "b": 6.587, "c": 14.357, "beta": 108.19}, "sites": [["Fe", "4e", 0.0605, 0.2033, 0.1442], ["Fe", "4e", 0.1161, 0.0023, 0.4763], ["Te", "4e", 0.1079, 0.6884, 0.212], ["Te", "4e", 0.1932, 0.5159, 0.519], ["Te", "4e", 0.2754, 0.2136, 0.3587], ["Te", "4e", 0.3592, 0.0332, 0.6365], ["Br", "4e", 0.3791, 0.6354, 0.7767], ["Br", "4e", 0.432, 0.7155, 0.0428], ["O", "4e", 0.0085, 0.2389, 0.2518], ["O", "4e", 0.0361, 0.5128, 0.1039], ["O", "4e", 0.088, 0.702, 0.4503], ["O", "4e", 0.0952, 0.5789, 0.636], ["O", "4e", 0.1105, 0.2132, 0.0206], ["O", "4e", 0.1856, 0.0204, 0.3807], ["O", "4e", 0.2041, 0.2308, 0.7272], ["O", "4e", 0.2053, 0.0551, 0.8936], ["O", "4e", 0.2271, 0.5846, 0.0911], ["O", "4e", 0.3307, 0.2363, 0.545]], "relaxed_in": "r²SCAN0", "starting_structure": "a measured one from the Crystallography Open Database", "before_relaxation": {"space_group": "P2_1/c", "cell": {"a": 13.396, "b": 6.597, "c": 14.29, "beta": 108.12}, "sites": [["Fe", "4e", 0.0621, 0.2052, 0.1437], ["Fe", "4e", 0.1178, 0.0015, 0.4757], ["Te", "4e", 0.1083, 0.6904, 0.2137], ["Te", "4e", 0.197, 0.5167, 0.5191], ["Te", "4e", 0.2802, 0.2119, 0.3582], ["Te", "4e", 0.3624, 0.0342, 0.6384], ["Br", "4e", 0.3824, 0.6451, 0.7782], ["Br", "4e", 0.4348, 0.7174, 0.0434], ["O", "4e", 0.0119, 0.2437, 0.2538], ["O", "4e", 0.037, 0.5127, 0.1031], ["O", "4e", 0.089, 0.7015, 0.4479], ["O", "4e", 0.0973, 0.5774, 0.6362], ["O", "4e", 0.111, 0.2134, 0.0186], ["O", "4e", 0.1872, 0.0172, 0.3778], ["O", "4e", 0.2097, 0.2294, 0.7245], ["O", "4e", 0.2108, 0.0527, 0.8921], ["O", "4e", 0.2281, 0.5882, 0.0908], ["O", "4e", 0.3348, 0.2381, 0.545]]}}, "measured": ["Measured at 291 K: a = 13.396 Å, b = 6.597 Å, c = 14.290 Å and β = 108.12° (Becker et al., Journal of the American Chemical Society, 2006; COD 4101394). The relaxed volume is 1.1% larger. In the measured cell, the relaxed fractional coordinates put every atom within 0.10 Å of its measured place."], "notes_on_the_results": {"notes": ["Relaxed FeTe₂O₅Br: space group P2_1/c, 72 atoms in the primitive cell, 16.86 Å³ per atom, 5.16 g/cm³", "Neighbours: Fe1 has 6 O at 1.90 to 2.12 Å [FeO₆ octahedron, uneven bonds, angles 78 to 109°]. Fe2 has 6 O (5 at 1.89 to 2.03 and 1 at 2.40 Å) [FeO₆ octahedron, uneven bonds, angles 74 to 104°]. Te1 has 3 O (1 at 1.83, 1 at 1.86 and 1 at 1.94 Å) [TeO₃ trigonal pyramid]. Te2 has 4 O (3 at 1.88 to 1.92 and 1 at 2.48 Å) [TeO₃ trigonal pyramid]. Te3 has 3 O (1 at 1.85, 1 at 1.87 and 1 at 1.94 Å) and 1 Br at 3.11 Å [TeO₃ trigonal pyramid]. Te4 has 2 O at 1.83 and 1.87 Å (95° apart) and 2 Br at 2.51 and 3.26 Å [TeO₂Br trigonal pyramid]. Br1 has 2 Te at 3.11 and 3.26 Å (150° apart). Br2 has 1 Te at 2.51 Å. O1, O6, O7 and O9 have 1 Te at 1.83 to 1.87 Å and 1 Fe at 1.89 to 1.98 Å (Te–O–Fe 125 to 141°). O2 has 1 Te at 1.94 Å and 3 Fe (1 at 2.02, 1 at 2.12 and 1 at 2.40 Å). O3 and O5 have 1 Te at 1.88 to 1.90 Å and 2 Fe at 1.99 to 2.09 Å. O4 has 2 Te at 1.86 and 2.48 Å and 1 Fe at 1.93 Å. O8 has 2 Te at 1.92 and 1.94 Å (129° apart). O10 has 1 Te at 1.83 Å. The shortest Fe–Fe distance is 3.16 Å.", "The strongest bonds, judged by their lengths, form layers, and the shortest contact between those is Te–Br at 3.43 Å.", "Formation energy: −1.231 eV per atom, from ferromagnetic bcc Fe (space group Im-3m), trigonal Te (space group P3_121), solid Br₂ (space group Cmce) and O₂ molecules.", "Magnetism: undecided, since a doubled cell would be over our limit of 80 atoms, and so no order that alternates from cell to cell was tried. The results here are for the lowest order that was found without doubling the cell, which is ferrimagnetic, with no net moment. That doubt is from r²SCAN's search. Its opposed Fe moments are equal, as in an antiferromagnet, and it counts as ferrimagnetic only because no symmetry relates their sites. Spins are opposed in all of the Fe1–Fe2 pairs at 3.16 Å and in all at 3.36 Å. The moments within atomic spheres, whose radii are about 0.4 of each atom's shortest bond and so grow with it, are Fe1 4.05, Fe2 −4.02, O1 0.11, O4 0.09, O6 −0.13, O7 0.08, O9 −0.10 μB. r²SCAN searched the magnetic orders from 45 collinear starts, and its best with opposed spins was then relaxed in r²SCAN0, as were parallel spins. In r²SCAN0 it lies 4.0 meV per Fe below them. In r²SCAN itself, the best order with opposed spins lies 25 meV per Fe below parallel spins.", "r²SCAN had relaxed the crystal to 17.07 Å³ per atom.", "Band gap (r²SCAN0): 4.05 eV, indirect, from a point near k = (0, 0.26, 0) to Γ. At their nearest, the two edges' k-points lie 0.25 Å⁻¹ apart. Both edges belong to the spin of the positive moments. The least direct gap within one spin is 4.06 eV, at a point near k = (0, 0.26, 0). On this structure r²SCAN's gap is 1.60 eV, from a point near k = (0, 0.26, 0) to the zone-boundary point k = (0.5, 0, 0), and its least direct gap within one spin is 1.64 eV. Here k is in the reciprocal axes of the conventional cell."]}, "run_times": {"this_calculation": ["The learned potential PET-OMat, first guess at the structure, which DFT may not use (72 atoms): 17 s on 4 vCPUs (AMD EPYC).", "r²SCAN single point, 48 runs (72 atoms): from 11 s (9 k-points, light settings) to 1.7 min (36 k-points, spin-polarised) on 16 vCPUs, summing to 36 min.", "r²SCAN single point, 2 runs (72 atoms, 2 k-points, spin-polarised): 40 s each on 4 vCPUs (AMD EPYC).", "r²SCAN relaxation, 6 runs (72 atoms, spin-polarised): from 92 s (36 k-points, 2 steps) to 5.3 min (12 k-points, 11 steps) on 16 vCPUs, summing to 17 min.", "r²SCAN0 single point, 2 runs (72 atoms, 2 k-points, spin-polarised): 62 s to 2.5 min each on 32 vCPUs (AMD EPYC).", "PBEsol+U single point, 2 runs (72 atoms, 4 k-points, spin-polarised): 13 to 18 s each on 16 vCPUs (AMD EPYC).", "r²SCAN0 single point, 2 runs (72 atoms, 2 k-points, spin-polarised): 10 to 11 min each on 32 vCPUs.", "r²SCAN0 relaxation, 2 runs (72 atoms, 2 k-points, spin-polarised): 3.6 min (8 steps) and 3.8 min (9 steps) on 32 vCPUs (AMD EPYC).", "r²SCAN single point with band energies, 3 runs (72 atoms, 36 k-points, spin-polarised): from 92 s (bands at 16 k-points) to 2.0 min (bands at 39 k-points) on 16 vCPUs, summing to 5.4 min.", "r²SCAN0 single point with band energies (72 atoms, 4 k-points, bands at 3 k-points, spin-polarised): 3.4 min on 32 vCPUs (AMD EPYC).", "Together these used 35 vCPU-hours."]}}